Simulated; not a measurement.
{"step": "H2O* + F* → HF* + OH*", "face": "Co(0001)", "about": "Part of a network of reactions for the thermal atomic layer deposition of Co on itself. The slab was cut from the crystal at rev-vdW-DF2's lattice (a = 2.478, c = 4.003 Å), and is 6.0 Å thick, with its lowest 50% of atoms held. It's a magnet in rev-vdW-DF2, with up to 1.7 μB on an atom, and the learned potentials that proposed its structures take no spin. In rev-vdW-DF2's tests of this slab with Cl, CO and an adatom, a finer k-mesh than the energies' moved an energy of adsorption by up to 0.02 eV (1.2%), a wider cell (where the site was the same) by 0.01 eV (0.7%), and more held layers by 0.02 eV (0.9%), where the percentages are of those energies' mean size. r²SCAN+rVV10 makes the clean slab a stronger magnet than rev-vdW-DF2 does (1.80 μB an atom against 1.67), and can stand apart on it: counted from CH₄ and H₂, it puts a C atom 0.67 eV higher, against at most 0.13 on the pure metals without spin.", "method": "Plane-wave PAW DFT in our DFT code. rev-vdW-DF2 made the structures and vibrations, from starts that learned potentials proposed, and r²SCAN+rVV10, optB88-vdW and RPBE are single points on those structures. optB88-vdW is close kin to rev-vdW-DF2, so their agreement shows little, and RPBE has no dispersion, so it binds large fragments too weakly. A star marks what is adsorbed. Each fragment is alone in its cell on a clean face, where a film that grows is crowded and rough. Energies are electronic, with no zero-point energy unless they say so. The slab is Co64, with its lowest 32 atoms held, in a cell of 0.85 nm² by 22.5 Å, with a dipole correction. Its k-mesh is 2×2 shifted for structures and 3×3 shifted for energies, which are extrapolated from a Gaussian smearing of 0.2 eV. Each energy had a search for lower electronic states. rev-vdW-DF2's also tested for a magnet, and the other methods have spin only where it found one. Wavenumbers are with the slab held still, so by the reduced mass the stretch of a bond to one of its atoms is too low, by up to about half where that atom is much the lighter. Reactants and products are each at their lowest found, and apart, from runs that aren't among those timed here. Atoms count as bonded within 1.22 times the sum of their covalent radii plus 0.1 Å, and hollows of different stacking aren't told apart.", "search": "The learned potential PET-MAD began 18 scans and 40 guesses with the bonds half made, and refined the lowest, which it also tried at 24 other places. Another learned potential climbed from 32 copies of the lowest tops. DFT tried 2 of the lowest paths, and a lower one may exist. Moves between sites and conformers are taken to be faster than the step. One calculator jumped between all these structures, which is the likely cause of any warning on its trajectory's energy.", "known_errors": ["Against 15 barriers of small molecules on Ru, Rh, Ir and NiAl, derived from measurements (three are those of functionals that match molecular beams, one of them RPBE), the mean absolute error was 0.41 eV (46% of the mean size) in rev-vdW-DF2, 0.50 (55%) in r²SCAN+rVV10, 0.35 (39%) in optB88-vdW and 0.16 (18%) in RPBE. On average rev-vdW-DF2 put the 7 from the gas 0.56 eV (77%) too low, the 5 splittings on the surface 0.29 eV (31%) too low and the 3 recombinations 0.28 eV (22%) too high. In rev-vdW-DF2, 29 differences between them of over 0.2 eV (0.87 on average) were 58% off, and 86% had the right sign. So rev-vdW-DF2 missed our pass mark (0.2 eV and 25%, with differences under 50% off and 85% right in sign). RPBE met it. Trends between faces are barely tested. No measured case had a halogen, a precursor or a large ligand, or was on Mo or a silicide.", "A random 162 steps were searched again on PET-MAD alone, about three times as hard and from another seed. In rev-vdW-DF2 its top was over 0.1 eV lower (about 14% of a typical barrier) in 24, and that much higher in 11. Only 10 of the lower ones were converged saddles that lead to the products, and those were at most 0.5 eV lower.", "As a test of the program alone, VASP made r²SCAN+rVV10 single points on the same structures for 1099 steps of smaller fragments without spin. Its barriers differed from our DFT code's by a mean 0.004 eV (0.6% of their mean size), and by at most 0.03."], "outcome": "The top is a saddle that was converged on DFT's forces, with a negative curvature along its mode. DFT relaxations from its two sides gave the structures before and after it. Those could stop at 0.05 eV/Å, so either may be a shelf and no true minimum.", "top_above_the_reactants_eV": {"rev-vdW-DF2": 0.18, "r²SCAN+rVV10": 0.41, "optB88-vdW": 0.2, "RPBE": 0.28, "range": "0.23 eV, 86% of their mean size (0.23 eV without RPBE)"}, "reaction_energy_eV": {"rev-vdW-DF2": 0.21, "r²SCAN+rVV10": 0.37, "optB88-vdW": 0.24, "RPBE": 0.13, "range": "0.24 eV, 101% of their mean size (0.16 eV without RPBE)", "signs": "agree"}, "rates": {"about": "By transition-state theory, at kT/h over the highest in free energy of the top and the two sides, with no tunnelling, diffusion or count of equivalent paths. Where two fragments meet, a constant is per site, and is to be multiplied by both coverages. The adsorbate's atoms vibrate harmonically on a rigid slab, with imaginary modes and those under 50 cm⁻¹ raised to that, which understates the entropy of what is loosely bound.", "°C": [200, 300, 400], "forward": {"rev-vdW-DF2_zero_point_change_to_the_top_eV": -0.07, "rev-vdW-DF2_prefactor_over_the_top_at_300_°C_per_s": "7.0e+11", "log10_rate_constant_per_s": {"rev-vdW-DF2": [10.7, 10.8, 10.9], "r²SCAN+rVV10": [8.3, 8.8, 9.3], "optB88-vdW": [10.5, 10.7, 10.8], "RPBE": [9.7, 10.0, 10.2], "range": [2.4, 2.0, 1.6], "range_without_RPBE": [2.4, 2.0, 1.6]}}, "backward": {"rev-vdW-DF2_zero_point_change_to_the_top_eV": 0.0, "rev-vdW-DF2_prefactor_over_the_top_at_300_°C_per_s": "2.2e+11", "log10_rate_constant_per_s": {"rev-vdW-DF2": [11.8, 11.6, 11.5], "r²SCAN+rVV10": [11.0, 11.0, 11.0], "optB88-vdW": [11.9, 11.7, 11.6], "RPBE": [9.9, 10.1, 10.2], "range": [2.0, 1.6, 1.4], "range_without_RPBE": [0.9, 0.7, 0.6]}}}, "in_rev-vdW-DF2": {"apart": {"H2O*": "O to 1 Co", "F*": "F to 3 Co", "HF*": "no bond to the slab", "OH*": "O to 3 Co"}, "along_the_path": {"before": {"eV_against_the_top_on_the_structures_mesh": -0.23, "parting_O1–H2_Å": 1.02, "forming_H2–F4_Å": 1.49, "bonded": "O to 1 Co; F to 1 Co"}, "top": {"eV_against_the_top_on_the_structures_mesh": 0.0, "parting_O1–H2_Å": 1.31, "forming_H2–F4_Å": 1.08, "bonded": "O to 1 Co; F to 1 Co"}, "after": {"eV_against_the_top_on_the_structures_mesh": -0.01, "parting_O1–H2_Å": 1.45, "forming_H2–F4_Å": 1.02, "bonded": "O to 2 Co; F to 1 Co"}}, "at_the_top": {"bonds_to_the_slab_Å": {"O1–Co(s)": [2.02], "F4–Co(s)": [2.12]}, "own_bonds_Å": {"O1–H3": 0.97, "H2–F4": 1.08}, "bader_charge_e": -0.66, "bader_charges_e": {"O1": -1.16, "H2": 0.67, "H3": 0.56, "F4": -0.73}, "work_function_eV": {"clean": 5.21, "with_it": 4.98}, "d_band_centre_of_the_bonded_atoms_when_clean_eV": -1.39, "moment_of_the_cell_μB": {"clean": 106.89, "with_it": 107.0}, "largest_move_of_a_slab_atom_Å": 0.1, "wavenumbers_cm-1": "119i 70 96 154 312 435 500 671 1097 1293 1467 3635", "structure_Å": "O1 0.00 0.00 1.77; H2 0.89 -0.89 2.12; H3 -0.07 0.73 2.41; F4 1.68 -1.64 2.16; Co(s) 0.93 0.41 0.02; Co(s) 2.17 -1.81 0.10"}}, "notes": ["In optB88-vdW the top lies below the reactants or the products, so the barrier is only the rise to the higher of those."], "run_times": ["a search for a fragment's poses with the learned potential PET-MAD (67 atoms): 119 s on 16 vCPUs (AMD EPYC).", "a search for a step's saddles with the learned potential PET-MAD (68 atoms): 1,340 s on 16 vCPUs (Intel Xeon).", "rev-vdW-DF2 search for a saddle and its ends in our DFT code, with the learned potential PET-MAD choosing the steps, 2 runs (68 atoms): 909 to 1,903 s each on 16 vCPUs (Intel Xeon).", "rev-vdW-DF2 relaxation of a slab in our DFT code (64 atoms): 82 s on 16 vCPUs (Intel Xeon).", "rev-vdW-DF2 single point on a slab in our DFT code, with a search for lower electronic states, 3 runs (64 to 68 atoms): 138 to 294 s each on 16 vCPUs (Intel Xeon).", "r²SCAN+rVV10 single point on a slab in our DFT code, with a search for lower electronic states, 2 runs (64 to 68 atoms): 241 to 919 s each on 16 vCPUs (AMD EPYC, Intel Xeon).", "optB88-vdW single point on a slab in our DFT code, with a search for lower electronic states, 2 runs (64 to 68 atoms): 147 to 277 s each on 16 vCPUs (AMD EPYC, Intel Xeon).", "RPBE single point on a slab in our DFT code, with a search for lower electronic states, 2 runs (64 to 68 atoms): 124 to 178 s each on 16 vCPUs (AMD EPYC).", "searches for saddles and their ends with a learned potential, and not DFT (68 atoms): 30 s on one shared H100.", "rev-vdW-DF2 force constants of an adsorbate by finite differences in our DFT code (68 atoms): 464 s on 16 vCPUs (AMD EPYC)."]}